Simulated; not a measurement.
{"material": "YReB4", "space_group": "Pbam (55)", "method": "Plane-wave PAW DFT in our DFT code, on a perfect, fully ordered crystal, which may really be disordered, or stable only at another pressure or temperature. The main method, r²SCAN, relaxed it at 0 K within its space group, and searched its primitive cell for a lower electronic or magnetic state. Its Fermi surface is in r²SCAN, PBEsol, LAK (the meta-GGA of Lebeda, Aschebrock and Kümmel), HSE06 and r²SCAN with spin–orbit coupling, all from that structure and any moments, with no further search. Spin–orbit coupling is left out unless it's named. The interpolated bands were cut into sheets at a row of energies, for a thermal mean at 295 K, and Chambers's formula was summed over the electrons' semiclassical orbits on them, without magnetic breakdown. Except in any section on phonons, the scattering isn't calculated. Every state is assumed to have either the same mean free path λ or the same relaxation time, whose size then cancels from the weak-field Hall coefficient.", "definitions": "The Hall tensor R is that of E = (R B) × J, and is negative for electrons. Its mean is a third of its trace. The Hall density is 1/|eR|, from that mean, and counts the carriers only for a single round pocket. ρλ is the resistivity times an equal path, and its mean is that of the mean conductivity. The Hall mobility is the size of the mean R over the mean resistivity, so in an anisotropic metal it mixes directions. It's left out where the anisotropy is extreme, or puts it above the mobility for every choice of axes. The ballistic conductance is per area of the named plane. x lies along a, y in the plane of a and b, and z at right angles to both.", "tests": "Our tests, as shares of a Hall tensor's largest component (or of 0.5e-10 m³/C, if that is more), for assumed scattering: in the main method, finer meshes and sheets moved about 4,000 metals' tensors at 0 K by a median 0.3%, about one in 100 by over 10%, and the worst by 56%. Our own sum over the triangles stands in for the orbits where the usual sheets failed, where ρλ differs over tenfold between directions, or where the tensors at 0 and 295 K lie very far apart. In PBEsol, VASP with BoltzTraP2 repeated 131 cells of up to 8 atoms within a median 2.5% for equal paths and 5% for equal times, though a tenth were over about 20% off, and the worst 73%. The finer settings moved the mean transverse magnetoresistance at 100 T nm by a median 0.3% of itself and up to 20%, where it's over 0.001%. HSE06's k-mesh is twice as coarse as the others', and neither it nor the phonons' meshes were tested.", "lab_check": "Our Hall coefficients missed their lab check, which was fixed beforehand for equal paths. In 15 nonmagnetic compounds at room temperature, two of them silicides and none an aluminide, the main method's differed from the measured ones by a median 59%, with one sign wrong, and 5 of 14 elements' signs were wrong too. For equal times the compounds' differed by 57%, with no sign wrong. With the phonons' own scattering they differed by 39%, with no sign wrong, in the 14 that gave a value. Most of the measurements are of films or were read off figures, and three doubtful ones were left out. Other studies of three of our worst misses, which we looked for only afterwards, differ from those used by up to tenfold and lie nearer to ours, so these figures may overstate our errors up to twofold.", "series": ["Crystals in Pbam with 4+4+4+4 B, 4 Y and 4 X in the primitive cell: Hall coefficients"], "doubts": ["Some of these results are doubtful; see the notes after them."], "with_the_phonons'_scattering": "Its phonons weren't calculated, so its stability is unchecked too.", "Hall_coefficient_at_295_K_for_assumed_scattering_1e-10_m3_C": {"r²SCAN": {"equal_mean_free_paths": {"field along a": -0.091, "field along b": -2.57, "field along c": -3.54, "mean": -2.07}, "equal_relaxation_times": {"field along a": 2.09, "field along b": 2.29, "field along c": 0.472, "mean": 1.62}}, "PBEsol": {"equal_mean_free_paths": {"field along a": -1.01, "field along b": -3.68, "field along c": -4.06, "mean": -2.92}, "equal_relaxation_times": {"field along a": -0.715, "field along b": 0.481, "field along c": 0.047, "mean": -0.062}}, "LAK": {"equal_mean_free_paths": {"field along a": -0.948, "field along b": -1.65, "field along c": -4.64, "mean": -2.41}, "equal_relaxation_times": {"field along a": 1.29, "field along b": 3.44, "field along c": -0.035, "mean": 1.56}}, "HSE06": {"equal_mean_free_paths": {"field along a": -9.08, "field along b": -0.754, "field along c": -12.1, "mean": -7.3}, "equal_relaxation_times": {"field along a": -1.77, "field along b": 4.82, "field along c": -2.12, "mean": 0.309}}, "r²SCAN with spin–orbit coupling": {"equal_mean_free_paths": {"field along a": 5.73, "field along b": -1.25, "field along c": -1.43, "mean": 1.02}, "equal_relaxation_times": {"field along a": 5.18, "field along b": 4.98, "field along c": 3.08, "mean": 4.41}}}, "its_mean_for_equal_paths": {"sign": "The methods disagree on its sign.", "range_across_methods_1e-10_m3_C": 8.32, "as_percent_of_their_mean_size": 260.0, "equal_times_give_the_opposite_sign_in": ["r²SCAN", "LAK", "HSE06"]}, "from_that_mean": {"PBEsol": {"sign": "as of electrons", "Hall_density_1e22_per_cm3": 2.14, "Hall_density_per_atom": 0.221, "Hall_mobility_for_each_nm_of_path_cm2_V_s": 1.19}, "r²SCAN with spin–orbit coupling": {"sign": "as of holes", "Hall_density_1e22_per_cm3": 6.13, "Hall_density_per_atom": 0.634, "Hall_mobility_for_each_nm_of_path_cm2_V_s": 0.326}}, "by_band_in_r²SCAN_for_equal_paths": {"about": "The bands near the Fermi level, upwards in energy, but for those with next to no part. Two that a screw axis sticks together on a face of the zone count as one.", "bands": [{"percent_of_the_conductivity": 50.9, "part_of_the_mean_Hall_coefficient_1e-10_m3_C": 6.88}, {"percent_of_the_conductivity": 48.8, "part_of_the_mean_Hall_coefficient_1e-10_m3_C": -8.74}, {"percent_of_the_conductivity": 0.3, "part_of_the_mean_Hall_coefficient_1e-10_m3_C": -0.213}]}, "magnetoresistance": {"about": "The rise of the resistivity in a field, in % and to no finer than 0.001, for equal paths. It depends only on the field times the path. A mean is over fields and currents along x, y and z. These values have no lab check.", "transverse_mean": {"r²SCAN": {"100 T nm": 2.7, "1000 T nm": 62.0}, "PBEsol": {"100 T nm": 2.8, "1000 T nm": 63.0}, "LAK": {"100 T nm": 2.5, "1000 T nm": 62.0}, "HSE06": {"100 T nm": 2.2, "1000 T nm": 55.0}, "r²SCAN with spin–orbit coupling": {"100 T nm": 2.5, "1000 T nm": 70.0}}, "longitudinal_mean": {"r²SCAN": {"100 T nm": 1.0, "1000 T nm": 18.0}, "PBEsol": {"100 T nm": 1.1, "1000 T nm": 19.0}, "LAK": {"100 T nm": 0.85, "1000 T nm": 16.0}, "HSE06": {"100 T nm": 0.65, "1000 T nm": 11.0}, "r²SCAN with spin–orbit coupling": {"100 T nm": 0.69, "1000 T nm": 13.0}}, "in_r²SCAN_at_100_T_nm": {"field along x": {"current along x": 0.72, "current along y": 3.9, "current along z": 2.0}, "field along y": {"current along x": 1.9, "current along y": 1.6, "current along z": 2.6}, "field along z": {"current along x": 1.2, "current along y": 4.4, "current along z": 0.75}}}, "Fermi_surface": {"r²SCAN": {"rho_lambda_1e-16_ohm_m2": {"along a": 20.7, "along b": 40.8, "along c": 25.8, "mean": 26.9}, "mean_speed_1e5_m_s": 3.38, "ballistic_conductance_1e15_S_m2": {"(001)": 0.275, "(100)": 0.316, "(010)": 0.219, "(110)": 0.302, "(101)": 0.304, "(011)": 0.272, "(111)": 0.298}}, "PBEsol": {"rho_lambda_1e-16_ohm_m2": {"along a": 19.3, "along b": 37.6, "along c": 22.9, "mean": 24.6}, "mean_speed_1e5_m_s": 3.35, "ballistic_conductance_1e15_S_m2": {"(001)": 0.308, "(100)": 0.341, "(010)": 0.235, "(110)": 0.327, "(101)": 0.334, "(011)": 0.302, "(111)": 0.328}}, "LAK": {"rho_lambda_1e-16_ohm_m2": {"along a": 22.6, "along b": 46.2, "along c": 30.1, "mean": 30.3}, "mean_speed_1e5_m_s": 3.44, "ballistic_conductance_1e15_S_m2": {"(001)": 0.237, "(100)": 0.287, "(010)": 0.194, "(110)": 0.273, "(101)": 0.266, "(011)": 0.237, "(111)": 0.262}}, "HSE06": {"rho_lambda_1e-16_ohm_m2": {"along a": 26.4, "along b": 58.9, "along c": 37.1, "mean": 36.7}, "mean_speed_1e5_m_s": 4.1, "ballistic_conductance_1e15_S_m2": {"(001)": 0.194, "(100)": 0.245, "(010)": 0.154, "(110)": 0.23, "(101)": 0.217, "(011)": 0.195, "(111)": 0.214}}, "r²SCAN with spin–orbit coupling": {"rho_lambda_1e-16_ohm_m2": {"along a": 22.4, "along b": 57.9, "along c": 29.3, "mean": 31.2}, "mean_speed_1e5_m_s": 3.26, "ballistic_conductance_1e15_S_m2": {"(001)": 0.238, "(100)": 0.284, "(010)": 0.164, "(110)": 0.267, "(101)": 0.267, "(011)": 0.235, "(111)": 0.261}}}, "at_0_K": {"Hall_coefficient_1e-10_m3_C": {"r²SCAN": {"equal_mean_free_paths": {"field along a": -0.231, "field along b": -2.22, "field along c": -2.64, "mean": -1.7}, "equal_relaxation_times": {"field along a": 0.936, "field along b": 3.12, "field along c": 2.23, "mean": 2.09}}}, "largest_change_of_a_component_with_finer_meshes_and_sheets_in_r²SCAN": {"equal_mean_free_paths": {"1e-10_m3_C": 0.01, "percent_of_the_largest_component": 0.4}, "equal_relaxation_times": {"1e-10_m3_C": 0.023, "percent_of_the_largest_component": 0.7}}}, "copper_calculated_likewise": {"Hall_coefficient_at_295_K_1e-10_m3_C": {"with_the_phonons'_scattering": {"r²SCAN": -0.399, "PBEsol": -0.389, "RPBE": -0.477}, "equal_mean_free_paths": {"r²SCAN": -0.357, "PBEsol": -0.358, "LAK": -0.35, "HSE06": -0.375}, "equal_relaxation_times": {"r²SCAN": -0.452, "PBEsol": -0.453, "LAK": -0.444, "HSE06": -0.472}}, "transverse_magnetoresistance_at_100_T_nm_percent": {"r²SCAN": 0.027, "PBEsol": 0.027, "LAK": 0.027, "HSE06": 0.028}}, "structure_in_r²SCAN": {"conventional_cell": {"lengths_A": [5.9662, 11.5377, 3.6085], "angles_deg": [90.0, 90.0, 90.0]}, "primitive_vectors_A": [[5.9662, 0.0, 0.0], [0.0, 11.5377, 0.0], [0.0, 0.0, 3.6085]], "fractional_sites": [["Y", 0.1261, 0.1503, 0.0], ["Y", 0.8739, 0.8497, 0.0], ["Y", 0.3739, 0.6503, 0.0], ["Y", 0.6261, 0.3497, 0.0], ["Re", 0.1321, 0.4132, 0.0], ["Re", 0.8679, 0.5868, 0.0], ["Re", 0.3679, 0.9132, 0.0], ["Re", 0.6321, 0.0868, 0.0], ["B", 0.0231, 0.6918, 0.5], ["B", 0.9769, 0.3082, 0.5], ["B", 0.4769, 0.1918, 0.5], ["B", 0.5231, 0.8082, 0.5], ["B", 0.1137, 0.5472, 0.5], ["B", 0.8863, 0.4528, 0.5], ["B", 0.3863, 0.0472, 0.5], ["B", 0.6137, 0.9528, 0.5], ["B", 0.1372, 0.9686, 0.5], ["B", 0.8628, 0.0314, 0.5], ["B", 0.3628, 0.4686, 0.5], ["B", 0.6372, 0.5314, 0.5], ["B", 0.2135, 0.8156, 0.5], ["B", 0.7865, 0.1844, 0.5], ["B", 0.2865, 0.3156, 0.5], ["B", 0.7135, 0.6844, 0.5]]}, "notes_on_the_results": {"doubts": ["In HSE06 the program warned of a possible lower state, with a gap or unpaired spins, though true metals can get that warning too. None was searched for.", "The mean Hall coefficient's sign depends on the scattering: r²SCAN's for equal paths is the opposite of that for equal times, and so may be wrong.", "In r²SCAN its bands' parts of the mean Hall coefficient for equal paths nearly cancel, so unequal scattering could change even its sign."]}, "run_times": ["r²SCAN relaxation of the crystal, with a search for lower electronic states, in our DFT code (24 atoms): 204 s on 32 vCPUs (AMD EPYC).", "r²SCAN Fermi sheets at 295 K, with their orbits in a magnetic field, in our DFT code (24 atoms): 297 s on 16 vCPUs (AMD EPYC).", "r²SCAN Fermi sheets at 0 K, with their orbits in a magnetic field, in our DFT code, 2 runs (24 atoms): 83 to 85 s each on 16 vCPUs (AMD EPYC, Intel Xeon).", "PBEsol Fermi sheets at 295 K, with their orbits in a magnetic field, in our DFT code (24 atoms): 396 s on 16 vCPUs (Intel Xeon).", "LAK Fermi sheets at 295 K, with their orbits in a magnetic field, in our DFT code (24 atoms): 238 s on 16 vCPUs (Intel Xeon).", "HSE06 Fermi sheets at 295 K, with their orbits in a magnetic field, in our DFT code (24 atoms): 218 s on 16 vCPUs (Intel Xeon).", "r²SCAN with spin–orbit coupling Fermi sheets at 295 K, with their orbits in a magnetic field, in our DFT code (24 atoms): 348 s on 16 vCPUs (Intel Xeon)."]}